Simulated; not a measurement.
{"formula": "SrPtIn4", "space_group": "Pmma", "property": "plasma frequency and Fermi velocity", "method": {"name": "r²SCAN", "program": "The DFT code and BoltzTraP2 26.3.1", "known_error": "In our tests on 28 metals, its plasma frequencies missed the measured ones by 13% in the median and were mostly too high, most of all in the magnets Fe and FeSn, at 1.7 and 2.6 times the measured."}, "notes": ["BoltzTraP2 interpolated the bands from 328 irreducible k-points. The sums over the Fermi surface are at 300 K, without spin–orbit coupling. The plasma frequency is Drude's, unscreened. All electrons are taken to have one mean free path λ, which isn't calculated. Correlations that make electrons heavier are left out."], "values": {"plasma_frequency_eV": 3.82, "rms_fermi_velocity_1e5_m_per_s": 6.28, "resistivity_times_mean_free_path_1e-16_ohm_m2": 23.2, "lowest_plasma_frequency_eV": 3.61, "highest_plasma_frequency_eV": 4.02, "resistivity_times_mean_free_path_along_best_axis_1e-16_ohm_m2": 22.3, "resistivity_times_mean_free_path_along_worst_axis_1e-16_ohm_m2": 24.4}, "structure": {"cell": {"a": 8.533, "b": 4.433, "c": 7.872}, "sites": [["Sr", "2e", 0.25, 0, 0.3958], ["Pt", "2e", 0.25, 0, 0.8002], ["In", "2a", 0, 0, 0], ["In", "2f", 0.25, 0.5, 0.0624], ["In", "4j", 0.0623, 0.5, 0.6951]], "relaxed_in": "r²SCAN", "starting_structure": "a calculated one from the Alexandria database"}, "ground_state": {"method": "r²SCAN", "program": "dft", "energy_above_hull_meV_per_atom": 59, "magnetic_order": "none"}, "notes_on_the_results": {"notes": ["The plasma frequency is 4.02 eV along b, 3.82 along c and 3.61 along a, with a root mean square of 3.82. On their own k-mesh, these sums have 0.35 states per eV and atom at the Fermi level.", "The resistivity times λ is 22.3 × 10⁻¹⁶ Ω m² along b, 23.1 along c and 24.4 along a, with a harmonic mean of 23.2.", "The remaining notes are on the crystal's structure and ground state.", "The crystal lies 59 meV per atom above another structure of this formula, one from the Materials Project in space group Cmcm."]}, "run_times": {"this_property": ["r²SCAN single point with band energies, 5 runs (12 atoms, 160 k-points): from 8 s (bands at 60 k-points) to 34 s (bands at 320 k-points) on 16 vCPUs, summing to 2.0 min.", "BoltzTraP2, band interpolation and Boltzmann transport, 3 runs (12 atoms, 7 bands): from 5 s (60 irreducible k-points) to 9 s (328 irreducible k-points) on 4 vCPUs (AMD EPYC), summing to 21 s.", "Together these used 33 vCPU-minutes."]}}